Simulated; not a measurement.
{"title": "A matched pair for the selective deposition of Ru: Ru(tmm)(CO)₃, with imidazole as the inhibitor, on TiN(100) and on SiO₂", "precursor": "Ru(tmm)(CO)₃ [tricarbonyl(trimethylenemethane)ruthenium]", "inhibitor": "imidazole", "series": ["Selective deposition: Ru(tmm)(CO)₃ [tricarbonyl(trimethylenemethane)ruthenium], after each inhibitor, on two surfaces. The first is bare TiN(100), and the second is amorphous SiO₂ with 4.1 OH per nm²"], "method": "Plane-wave PAW DFT, on periodic slabs. Learned potentials quenched any glass and proposed the poses and paths, and r²SCAN+rVV10 refined the lowest, so it gives the structures, bond lengths and charges. The other functionals' energies are single points on those structures, with hybrids only where the slab has a gap. A lower pose or path may exist, and only a few sorts of first reaction were searched. On a layer those were up to three sorts at what is left of the surface, and one attack on the inhibitor.", "known_errors": "Such calculations failed our test of whether they predict a measured selectivity. A kinetic rule, which we fixed beforehand, turned their energies into a call of growth on one surface, on the other, or with no selectivity. It was right for 22 of 50 published cases (44%), where always saying “no selectivity” is right for 25. Of the 25 selective cases it got 6 and had 3 backwards, and it called 9 of the other 25 selective. Where all the functionals agreed it was right for 19 of 38. On 24 further cases it got 11, as does that same guess. This tests the slabs, the energies and that rule together, and says nothing of any one energy's accuracy. The simpler comparisons of rates that are given here weren't tested themselves, and neither they nor the methods' agreement should be read as a forecast of whether or where a film grows. Each surface is one small, ideal patch, which is taken to stay as it is. A rate is that of the most reactive site that was found, however scarce, so a face with few such sites can seem as reactive as one with many. Steps, grain boundaries, dirt, later reactions, the precursor's decomposition in the gas and the growth of nuclei are left out, so a ratio of first steps' rates isn't a film's selectivity. This method's transition states missed our check against measurements: r²SCAN+rVV10 put 18 of 19, mostly of small molecules on silicon and metals, lower against the gas than experiments do, and was off by 0.38 eV on average (76% of their mean size, or 3.7 decades in a rate at 250 °C), and rev-vdW-DF2 by 0.30 eV (59%). A second check judged r²SCAN+rVV10's mean errors by pass marks that we fixed beforehand. Its measurements are mostly of small molecules, and its desorptions mostly of weakly bound ones, near 200 K. The 55 free-energy barriers to desorption from metals were 22% off, mostly too high, which passes, but is no better than guessing one value for all (rev-vdW-DF2 was 30% off, mostly too low, and misses). Without Au and Ag r²SCAN+rVV10's error is 32%, which would miss. The 31 on bare oxides and graphite were 18% off, which passes (rev-vdW-DF2 was 29% off, and misses). The 20 prefactors of desorption were 1.5 decades off, mostly too high, which only just passes, but is no better than guessing one value for all. The 16 free-energy barriers to a first reaction on metals were 26% off, mostly too low, which misses (rev-vdW-DF2 was 26% off, mostly too low, and misses). The 14 free-energy barriers to a layer's decomposition on metals were 51% off, mostly too high, which misses, and is no better than guessing one value for all (rev-vdW-DF2 was 50% off, and misses). The worst was four times too high, in a perfect layer that left its fragments no free site, and 3 more layers gave no value. The 10 chances that a precursor reacts at a collision were 4.2 decades off, too high in 8, which misses, and is no better than guessing one value for all (rev-vdW-DF2 was 4.0 decades off, too high in 8, and misses). About half of those references are our estimates from the dose that saturates a face, whereas the calculation is for its best site. The 12 chances that H₂ or CH₄ reacts at a collision with a metal were 1.6 decades off, too high in 12, which passes (rev-vdW-DF2 was 1.0 decades off, too high in 10, and passes). The 43 full layers' densities were 27% off, which misses. On metals the outcome was right for 42 of 43 molecules that react on heating, and 18 of 27 that leave whole, which misses. Another 5 of its slowest cases hadn't ended. No rate was checked for a precursor of Mo, Ru or Hf, on a native oxide, or for any precursor on a layer. The SiO₂ slab isn't in its lowest form. The values here count from the slab as it was prepared, unless they say otherwise.", "definitions": "Energies are electronic ones, in eV, with no zero-point term. A binding energy, a top and a reaction energy count from the surface and the molecule apart, and are negative where they lie lower. A reaction's top is its highest saddle, or what stands in for one, and its products may lie higher still. Its barrier is that top above the whole molecule's bound state, as it's given. No barrier was searched between that state and the gas or a path's start, so the desorption barrier is taken as the binding's size. A reaction's values are those of the site where its path was followed, and its product may lie lower at another. A table of the fastest reaction's rates takes each method's own fastest at each temperature. But on a layer each reaction's way in from the gas was followed too, and gives the top where it's the harder step. A star marks what is bound to the surface, and ·H a molecule or ligand that has taken up a hydrogen.", "rates": {"about": "Rates are by transition-state theory, from each named method's energies on r²SCAN+rVV10's structures, with a value for each temperature. The spread is the range of the methods' logarithms. rev-vdW-DF2 and optB88-vdW are close kin, so their agreement shows little. Gases are ideal, with their translation, rigid rotation, symmetry number and spin. Calculated vibrations are r²SCAN+rVV10's harmonic ones, of the whole molecule and of the surface's light atoms that it engages. A small imaginary one counts as real, and any under 50 cm⁻¹ is raised to that. Estimated vibrations come from a rule of ours, which turns a gas's rigid motions into soft vibrations and is fitted to calculated ones, so their prefactors are only typical ones. On 919 calculated states, most of them outside that fit, it misses the free energy's thermal part by 12% on average (about 13-fold in a rate at 280 °C), and by far more with bulky ligands, so it's shifted to match a like calculated state where there is one. For a bulky precursor that is bonded or reacting on an insulator's layer, that shift instead comes from fits of ours to how tightly its structure is held, made on about 4,000 calculated states. With each face left out in turn, they miss those states' thermal part by 5% on average (about threefold in a rate at 250 °C). They're less sure in the most crowded states, and at a top that is no saddle. On a conductor's layer the same fits are used, and are less sure, since they were made on insulators. They're corrected there by half of their mean miss on the clean face, for that precursor or else for others. Every site is taken to cover 0.2 nm², to match the calculated one, to ignore its neighbours and to trap each molecule that strikes it while it's empty. Desorption follows from that by detailed balance. “At once” marks a constant over kT/h, about 10¹³ s⁻¹, where this theory fails and no spread is given. A reaction's rate is how fast an unreacted site is converted for good, if that were its only reaction. A product can fall back until its by-product leaves, or until a further step uses it up, which is assumed to take a second. Only the time that a site spends unreacted is counted, so a rate can exceed that step's. An H atom that splits off an arriving molecule on a metal is assumed not to return. The rate includes the wait for a molecule, so it can't exceed the collisions, and methods that all reach that limit may still differ on the barrier. Tunnelling, other conformers and a weakly bound molecule's free gliding are left out, so the spread isn't the whole error. These are single steps on an ideal face, and not rates of growth.", "celsius": [150, 250, 350], "pressures_Pa": {"precursor": 10, "inhibitor": 100}}, "surfaces": {"TiN(100)": {"is": "bare TiN(100)", "work_function_eV": {"r²SCAN+rVV10": 2.79}}, "SiO₂": {"is": "amorphous SiO₂ with 4.1 OH per nm²", "note": "This is one patch of 1.5 nm² of one glass, whose sites differ from each other and from other patches'. It has strained small rings, and hollows about 5 Å deep.", "its_form_here": "These are the values of another form of the surface, 0.02 eV below the prepared one in r²SCAN+rVV10, to which it relaxed once a molecule was taken off.", "slab's_band_edges_from_the_vacuum_eV": {"r²SCAN+rVV10": {"highest_filled": -7.92, "lowest_empty": -1.73}, "HSE06-D3(BJ)": {"highest_filled": -8.86, "lowest_empty": -1.55}}}}, "precursor_on_the_clean_surfaces": {"TiN(100)": {"cell": "1.16 nm², 104 atoms before the gas, 3×3 k-points and 540 eV", "whole_molecule": {"held_by": "2 bonds between its C and the face's Ti and 3 bonds between its O and the face's Ti", "shortest_distances_Å": {"its C to the face's Ti": 2.13, "its O to the face's Ti": 2.13}, "its_most_stretched_bond": "C–O, by 8%", "bader_charge_of_the_bound_molecule_e": -1.15, "binding_energy_eV": {"r²SCAN+rVV10": -1.53, "rev-vdW-DF2": -1.04, "optB88-vdW": -1.26, "spread": "0.49 eV (32%)"}, "vibrations": "calculated", "desorption": {"log10_prefactor_per_second_at_250_C": 19.3, "log10_rate_constant_per_second": {"r²SCAN+rVV10": [1.7, 5.1, 7.4], "rev-vdW-DF2": [7.6, 9.9, 11.4], "optB88-vdW": [5.0, 7.8, 9.6], "spread": [5.9, 4.8, 4.0]}}}, "fastest_reaction_by_r²SCAN+rVV10_at_250_C": {"equation": "Ru(tmm)(CO)₃ → Ru(tmm)(CO)₂* + CO*", "doubts": ["Some of these results are doubtful; see the notes after them."], "sort": "scission of its Ru–CO bond", "lengths_at_its_top_Å": {"Ru–C, parting": 2.74}, "bader_charge_of_the_gas's_atoms_at_its_end_e": -1.15, "reaction_energy_eV": {"r²SCAN+rVV10": -1.75, "rev-vdW-DF2": -1.32, "optB88-vdW": -1.57, "spread": "0.43 eV (25%)"}, "vibrations": "calculated", "log10_prefactor_per_second_at_250_C": 13.1, "notes_on_the_results": {"doubts": ["By r²SCAN+rVV10 at 250 °C its product mostly falls back, so its rate rests on the assumed further step, and would be higher if that is quicker, as when its parts move apart on the metal or one of them desorbs.", "Its reaction energy is that of a lower form of the product, to which no way was calculated."]}}, "other_reactions": [{"equation": "Ru(tmm)(CO)₃ → RuC₇H₆O₃*, with new covalent bonds", "r²SCAN+rVV10": {"reaction_energy_eV": -1.32}, "notes_on_the_results": {"doubts": ["At 250 °C its product mostly falls back."]}}, {"equation": "Ru(tmm)(CO)₃ → C₇H₅O₃Ru* + H*, by C–H scission, with the H going to the face's N", "r²SCAN+rVV10": {"reaction_energy_eV": 0.11}, "notes_on_the_results": {"doubts": ["At 250 °C its product mostly falls back."]}}]}, "SiO₂": {"whole_molecule": {"held_by": "1 hydrogen bond between its O and the face's H", "shortest_distances_Å": {"its O to the face's H": 2.04}, "bader_charge_of_the_bound_molecule_e": 0.04, "binding_energy_eV": {"r²SCAN+rVV10": -0.86, "rev-vdW-DF2": -0.73, "optB88-vdW": -1.06, "HSE06-D3(BJ)": -0.93, "ωB97M-V": -0.89, "spread": "0.33 eV (38%)"}, "vibrations": "calculated", "desorption": {"log10_prefactor_per_second_at_250_C": 17.6, "log10_rate_constant_per_second": {"r²SCAN+rVV10": [8.8, 10.5, 11.6], "rev-vdW-DF2": [10.3, 11.7, 12.7], "optB88-vdW": [6.3, 8.5, 9.9], "HSE06-D3(BJ)": [7.9, 9.8, 11.0], "ωB97M-V": [8.4, 10.2, 11.4], "spread": [4.0, 3.2]}}}, "fastest_reaction_by_r²SCAN+rVV10_at_250_C": {"equation": "O–H* + Ru(tmm)(CO)₃ → O–Ru(CO)₃(tmm·H)*", "doubts": ["Some of these results are doubtful; see the notes after them."], "sort": "addition of the face's O–H to its tmm ligand and its Ru", "lengths_at_its_top_Å": {"O–H, parting": 1.51, "H–C, forming": 1.3, "Ru–O, forming": 3.41}, "bader_charge_of_the_gas's_atoms_at_its_end_e": 0.73, "reaction_energy_eV": {"r²SCAN+rVV10": -1.23, "rev-vdW-DF2": -1.05, "optB88-vdW": -1.39, "HSE06-D3(BJ)": -1.19, "ωB97M-V": -1.33, "spread": "0.34 eV (28%)"}, "vibrations": "calculated", "log10_prefactor_per_second_at_250_C": 12.0, "notes_on_the_results": {"doubts": ["By r²SCAN+rVV10 at 250 °C its product mostly falls back, so its rate rests on the assumed further step, and would be higher if that is quicker.", "Its reaction energy is that of a lower form of the product, to which no way was calculated."]}}, "other_reactions": [{"equation": "Ru(tmm)(CO)₃ → Ru(tmm)(CO)₂* + CO", "doubts": ["Some of these results are doubtful; see the notes after them."], "r²SCAN+rVV10": {"reaction_energy_with_the_by_product_in_the_gas_eV": 0.93}, "notes_on_the_results": {"doubts": ["Its saddle is very loose, or another motion's."]}}]}}, "inhibitor_on_the_clean_surfaces": {"TiN(100)": {"cell": "1.16 nm², 104 atoms before the gas, 3×3 k-points and 510 eV", "doubts": ["Some of these results are doubtful; see the notes after them."], "whole_molecule": {"held_by": "1 bond between its N and the face's Ti", "shortest_distances_Å": {"its N to the face's Ti": 2.24}, "bader_charge_of_the_bound_molecule_e": -0.01, "binding_energy_eV": {"r²SCAN+rVV10": -1.14, "rev-vdW-DF2": -1.03, "optB88-vdW": -1.11, "spread": "0.11 eV (10%)"}, "vibrations": "calculated", "desorption": {"log10_prefactor_per_second_at_250_C": 16.7, "log10_rate_constant_per_second": {"r²SCAN+rVV10": [4.5, 6.9, 8.4], "rev-vdW-DF2": [5.8, 7.9, 9.3], "optB88-vdW": [4.8, 7.1, 8.6], "spread": [1.3, 1.0, 0.9]}}}, "fastest_reaction_by_r²SCAN+rVV10_at_250_C": {"equation": "imidazole → N₂C₃H₃* + H*, by N–H scission, with the H going to the face's N", "doubts": ["Some of these results are doubtful; see the notes after them."], "sort": "scission of its N–H bond at the face's N", "lengths_at_its_top_Å": {"N–H, parting": 1.31, "H–N, forming": 1.29}, "bader_charge_of_the_gas's_atoms_at_its_end_e": -0.36, "reaction_energy_eV": {"r²SCAN+rVV10": -0.79, "rev-vdW-DF2": -0.55, "optB88-vdW": -0.66, "spread": "0.24 eV (30%)"}, "vibrations": "calculated and estimated", "log10_prefactor_per_second_at_250_C": 12.5, "notes_on_the_results": {"doubts": ["By r²SCAN+rVV10 at 250 °C its H could return within a second, so its rate holds only if that H is carried off."]}}, "other_reactions": [{"equation": "imidazole → C₃H₃N₂* + H*, by C–H scission, on the face's metal atoms", "r²SCAN+rVV10": {"reaction_energy_eV": -0.96}}, {"equation": "imidazole → C₃H₃N₂* + H*, by C–H scission, with the H going to the face's N", "r²SCAN+rVV10": {"reaction_energy_eV": -0.42}, "notes_on_the_results": {"doubts": ["At 250 °C its product mostly falls back."]}}], "notes_on_the_results": {"doubts": ["The program warned of the electronic state or energy of the bound molecule (density in vacuum)."]}}, "SiO₂": {"whole_molecule": {"held_by": "1 hydrogen bond between its N and the face's H", "shortest_distances_Å": {"its N to the face's H": 1.6}, "bader_charge_of_the_bound_molecule_e": 0.09, "binding_energy_eV": {"r²SCAN+rVV10": -1.29, "rev-vdW-DF2": -1.28, "optB88-vdW": -1.43, "HSE06-D3(BJ)": -1.36, "ωB97M-V": -1.26, "spread": "0.17 eV (13%)"}, "vibrations": "calculated", "desorption": {"log10_prefactor_per_second_at_250_C": 17.0, "log10_rate_constant_per_second": {"r²SCAN+rVV10": [2.6, 5.3, 7.2], "rev-vdW-DF2": [2.7, 5.5, 7.3], "optB88-vdW": [0.9, 4.0, 6.1], "HSE06-D3(BJ)": [1.7, 4.7, 6.6], "ωB97M-V": [2.9, 5.6, 7.4], "spread": [2.0, 1.6, 1.3]}}}, "fastest_reaction_by_r²SCAN+rVV10_at_250_C": {"equation": "OH* + imidazole → N₂C₃H₃* + H₂O", "sort": "condensation of its N–H with the face's O–H group", "lengths_at_its_top_Å": {"N–H, parting": 1.48, "O–H, parting": 1.03, "Si–N, forming": 1.99, "H–O, forming": 1.09}, "reaction_energy_with_the_by_product_in_the_gas_eV": {"r²SCAN+rVV10": 0.79, "rev-vdW-DF2": 0.75, "optB88-vdW": 0.68, "HSE06-D3(BJ)": 0.74, "ωB97M-V": 0.73, "spread": "0.11 eV (14%)"}, "the_same_with_the_product_settled_to_a_lower_form_which_the_rates_do_not_use_eV": {"r²SCAN+rVV10": 0.54, "rev-vdW-DF2": 0.51, "optB88-vdW": 0.44, "HSE06-D3(BJ)": 0.52, "ωB97M-V": 0.49, "spread": "0.10 eV (19%)"}, "desorption_barrier_of_the_by_product_eV": {"r²SCAN+rVV10": 0.36, "rev-vdW-DF2": 0.23, "optB88-vdW": 0.29, "HSE06-D3(BJ)": 0.22, "ωB97M-V": 0.32, "spread": "0.14 eV (39%)"}, "vibrations": "calculated", "log10_prefactor_per_second_at_250_C": 11.4}, "other_reactions": [{"equation": "imidazole → N₂C₃H₃* + H*, by N–H scission, opening one of the face's Si–O bonds", "r²SCAN+rVV10": {"reaction_energy_eV": -0.16}, "notes_on_the_results": {"doubts": ["At 250 °C its product mostly falls back."]}}]}}, "inhibitor_layers": {"TiN(100)": {"form": "a layer of C₃H₃N₂ from imidazole, held by N–Ti bonds (imidazole → C₃H₃N₂* + ½ H₂)", "molecules_in_the_cell": 7, "height_Å": 3.8, "bonds_to_the_face": {"N–Ti": {"for_each_molecule": 1.3, "mean_Å": 2.26}, "C–Ti": {"for_each_molecule": 0.3, "mean_Å": 2.59}}, "share_of_the_face_hidden_from_above": 0.88, "widest_opening_from_above_Å": 1.6, "widest_opening_with_one_missing_Å": 4.9, "energy_of_adding_the_first_eV": {"r²SCAN+rVV10": -1.32, "rev-vdW-DF2": -1.05, "optB88-vdW": -1.2, "spread": "0.27 eV (20%)"}}, "SiO₂": {"form": "a layer of whole imidazole molecules (imidazole → imidazole*)", "molecules_in_the_cell": 7, "molecules_per_nm2": 4.8, "height_Å": 4.0, "hydrogen_bonds": {"the face's O–H to its N": {"for_each_molecule": 0.4, "mean_Å": 1.62}, "its N–H to the face's O": {"for_each_molecule": 0.7, "mean_Å": 1.8}}, "share_of_the_face_hidden_from_above": 0.88, "widest_opening_from_above_Å": 2.0, "face's_protons_left_in_the_cell": {"O–H": 5}, "energy_of_adding_the_first_eV": {"r²SCAN+rVV10": -1.29, "rev-vdW-DF2": -1.28, "optB88-vdW": -1.43, "HSE06-D3(BJ)": -1.36, "ωB97M-V": -1.26, "spread": "0.17 eV (13%)"}, "notes_on_the_results": {"doubts": ["By r²SCAN+rVV10 this form wouldn't be taken up in 100 s at 100 Pa and then stay for a second, between 100 and 300 °C, so the layer may not form."]}}}, "precursor_on_a_full_layer": {"TiN(100)": {"cell": "1.78 nm², with 216 atoms in the slab and its layer, 2×2 k-points and a cutoff of 540 eV", "not_searched": ["The clean face's reaction Ru(tmm)(CO)₃ → C₇H₅O₃Ru* + H*, by C–H scission, with the H going to the face's N wasn't searched here.", "The clean face's reaction Ru(tmm)(CO)₃ → RuC₇H₆O₃*, with new covalent bonds wasn't searched here."], "whole_molecule": "No adsorbed state in which it stays whole is given.", "other_reactions": [{"equation": "Ru(tmm)(CO)₃ → its products* (C–C formed)", "doubts": ["Some of these results are doubtful; see the notes after them."], "notes_on_the_results": {"doubts": ["No barrier was found.", "At 250 °C its product mostly falls back.", "That nothing hinders its way from the gas is the learned potential's finding alone.", "Other bonds changed too, or an inhibitor was pushed up, and the energies include that."]}}], "notes_on_the_results": {"doubts": ["No sound bound state of the whole precursor was found, but a pose reacted as DFT relaxed it."]}}, "SiO₂": "It wasn't calculated, since this layer isn't shown to stay at any of these temperatures, by any of the methods."}, "precursor_on_a_layer_with_one_molecule_missing": {"SiO₂": "It wasn't calculated, since this layer isn't shown to stay at any of these temperatures, by any of the methods."}, "comparison": {"about": "These are calculated steps on ideal slabs, and no forecast of whether or where a film grows, even where the methods agree. A rule that we built on such steps called 22 of 50 published cases of selective deposition rightly (44%), where always saying “no selectivity” gets 25. What follows comes from the same states as the rates above. The precursor's uptake is how often an empty site gains it for at least a second. Where the bound molecule stays that long, every collision is assumed to count, less any that a calculated saddle before that state turns back. Otherwise it's the collisions times the chance of its likeliest reaction that leaves its central atom there. It has a range where a product can fall back or carry that atom off, or where the whole molecule, if it ignored its neighbours, would fill most sites but leaves within a second, as the further step that uses that state up takes a second or no time. Where r²SCAN+rVV10 has a by-product leave within that second, its calculated exit is the further step, and gives no range. By our own criterion the inhibitor stays where a lone molecule takes the layer's form within 100 s at 100 Pa, and then can't return to the gas within a second. A form that loses an H to a metal, or an acidic one to a bare metallic nitride's N or a metal's adsorbed O (whose hop to the metal is assumed), stays instead unless it's over 0.2 eV uphill in free energy, with that H adsorbed or gone as H₂ at 0.1 Pa, and always where we lack the H's energy. The layer is then taken to be complete, unless heat removes one of its molecules, or takes one over the top of a scission on a metal (other than a β hydrogen's), within a second, which may only thin it, and the precursor then has no rate. Nor has it where a form that wouldn't last crosses such a top, or loses one of two fragments other than H, sooner than it returns to the gas. Otherwise, where no form stays the surface is taken to be clean, though a few molecules may still break there, and where only another form does, whose layer wasn't calculated, the precursor has no rate. A layer is full by our own cut-off on what a further molecule gains, and a missing molecule's site is as it was before the inhibitor came. Further bonds, cross-links and reactions of a molecule's leftover ligands are left out, and only a few sorts of loss were searched. A form that has given off a by-product is assumed not to return, though on a hydroxylated oxide it might, by taking a neighbouring OH's proton.", "the_inhibitor's_fate": {"TiN(100)": {"note": "These leave out its decomposition, which has no calculated rate.", "r²SCAN+rVV10": ["stays unless it decomposes", "stays unless it decomposes", "stays unless it decomposes"], "rev-vdW-DF2": ["stays unless it decomposes", "stays unless it decomposes", "stays unless it decomposes"], "optB88-vdW": ["stays unless it decomposes", "stays unless it decomposes", "stays unless it decomposes"]}, "SiO₂": {"r²SCAN+rVV10": ["reacts too slowly to stay", "reacts too slowly to stay", "reacts too slowly to stay"], "rev-vdW-DF2": ["reacts too slowly to stay", "reacts too slowly to stay", "reacts too slowly to stay"], "optB88-vdW": ["reacts too slowly to stay", "reacts too slowly to stay", "reacts too slowly to stay"], "HSE06-D3(BJ)": ["reacts too slowly to stay", "reacts too slowly to stay", "reacts too slowly to stay"], "ωB97M-V": ["reacts too slowly to stay", "reacts too slowly to stay", "reacts too slowly to stay"]}}, "log10_of_the_precursor's_uptake_on_TiN(100)_over_that_on_SiO₂": {"without the inhibitor": {"r²SCAN+rVV10": [7.6, "6.8 to 8.0", "3.2 to 9.5"], "rev-vdW-DF2": ["5.3 to 7.1", "2.6 to 7.3", "0.3 to 8.0"], "optB88-vdW": ["1.8 to 5.7", "-0.4 to 6.8"]}}, "at_250_C": {"the inhibitor": "By r²SCAN+rVV10, on TiN(100) the inhibitor stays unless it decomposes, and on SiO₂ it reacts too slowly to stay. On TiN(100) the layer's form lasts only if the H that it loses is carried off. On TiN(100) no rate is given for the layer's loss by heat or H₂.", "without the inhibitor": "By r²SCAN+rVV10, on TiN(100) the precursor is taken up by reacting (Ru(tmm)(CO)₃ → Ru(tmm)(CO)₂* + CO*), at about 10^3 s⁻¹, or at about 10^4 s⁻¹ if the product of another path (Ru(tmm)(CO)₃ → RuC₇H₆O₃*, with new covalent bonds), which can fall back, is used up at once. On SiO₂ the precursor is taken up by reacting (O–H* + Ru(tmm)(CO)₃ → O–Ru(CO)₃(tmm·H)*), at about 10^-4 s⁻¹. Its calculated uptake is at least tenfold faster on TiN(100) by all 3 methods."}}, "run_times": {"about": "Measured hours of all the calculations that this pair draws on, most of which other records share. A card is a GPU.", "programs": ["dft", "dft", "PET-MAD-S 1.6.0", "dft-python", "simple-dftd3 1.7"], "r²SCAN+rVV10": {"core_hours": 1513.92}, "rev-vdW-DF2": {"core_hours": 190.36}, "optB88-vdW": {"core_hours": 216.51}, "HSE06-D3(BJ)": {"core_hours": 34.89, "card_hours": 0.05}, "ωB97M-V": {"core_hours": 79.17, "card_hours": 0.13}, "searches, and other runs": {"core_hours": 575.66, "card_hours": 0.34}}}